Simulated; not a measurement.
{"title": "Te in place of Si, by its depth in Cl-covered Si(001)-2×1", "sort": "surface segregation", "process": "epitaxy on Si from the vapour, or its doping, pretreatment or contamination", "equation": "Te (deep) + Si (shallow) → Te (shallow) + Si (deep)", "surface": "Cl-covered Si(001)-2×1: rows of dimers, eight to a cell. Each dangling bond bears Cl.", "series": [{"series": "surface segregation, as the dopant changes (crystal: Si; face: (001)-2×1; cover: Cl)", "what_changes": "the dopant", "here": "Te"}, {"series": "surface segregation, as the cover changes (dopant: Te; crystal: Si; face: (001)-2×1)", "what_changes": "the cover", "here": "Cl"}, {"series": "surface segregation, as the crystal changes (dopant: Te; face: (001)-2×1; cover: Cl)", "what_changes": "the crystal", "here": "Si"}, {"series": "surface segregation, as the face changes (dopant: Te; crystal: Si; cover: Cl)", "what_changes": "the face", "here": "(001)-2×1"}], "method": {"slab": "The slab has 14 atomic layers, and was built at the bulk's r²SCAN+rVV10 lattice constants. Its lowest two layers are held, as is the underside's ending of H. The top's reconstruction and cover were chosen, and weren't tested against others. The dopant was relaxed from the lattice's sites, and from those with four neighbours in the lattice also with one bond stretched. No other form, such as an interstitial, was searched for. For this record DFT relaxed all but the 64 held atoms of the slab's 272 (Si₂₂₃H₃₂TeCl₁₆), in a periodic cell of 15.37 by 15.37 Å at 90° (2.36 nm²) that is 32.5 Å high.", "dft": "Plane-wave PAW DFT in our DFT code, with a cutoff of 510 eV (around which the plane waves fade out), the single k-point (0.25, 0.25), Gaussian smearing of 0.02 eV and a dipole correction. Each gas is one molecule in a box, at the same cutoff. Structures were converged on r²SCAN+rVV10's own forces, to 0.03 eV/Å unless a doubt says otherwise, by our optimiser, in which a learned potential only chooses the next point. Each energy is then a single point with a search for lower electronic states, magnetic ones included. The values in HSE06-D3(BJ), rev-vdW-DF2, RPBE and ωB97M-V are such single points on r²SCAN+rVV10's structures, and not those methods' own minima or saddles. RPBE has no dispersion term, so can put a state that dispersion binds, as it does a large adsorbed molecule, far too high.", "search": "Each slab was relaxed by DFT from the built lattice, with no search for rebuilt forms, so a lower form may exist."}, "known_errors": ["This sort of step missed our check against measurements. Against 6 measured segregation enthalpies on Si(001) and Ge(001), r²SCAN+rVV10 was off by 0.29 eV on average (53% of their mean size), and too low in 4. On the same structures the error was 0.30 eV (53%) in HSE06-D3(BJ), 0.26 eV (47%) in rev-vdW-DF2, 0.28 eV (51%) in RPBE. Of 9 differences over 0.3 eV between those cases, r²SCAN+rVV10 had the right sign in 8, and was off by 0.39 eV (72%) on average. The references are all one laboratory's, from growth that may not have reached equilibrium, and no compound was checked.", "On our structures, mostly of non-metals, VASP's single points repeated 133 of r²SCAN+rVV10's barriers to 0.008 eV on average (1% of their mean size), and 159 reaction energies to 0.012 eV (1%). A finer k-mesh moved such values by under 0.01 eV on average (under 1%), and by 0.17 eV at most.", "Segregation energies can depend more on the k-mesh than that average, where the dopant gives a carrier. A dopant can also give its carrier to the surface's own states, and its energy then needn't have levelled off by the deep reference's layer.", "Energies are electronic ones, extrapolated to no smearing, with no zero-point, thermal or entropy terms and no spin–orbit coupling. They hold for this slab and coverage, and the slab's size wasn't varied for this case."], "doubts": ["Some of these results are doubtful; see the notes after them."], "values": [{"quantity": "segregation energy to the top atomic layer"}, {"quantity": "segregation energy to the second atomic layer", "definition": "As for the value before, at this site.", "eV": {"r²SCAN+rVV10": -0.47, "HSE06-D3(BJ)": -0.45, "rev-vdW-DF2": -0.41, "RPBE": -0.36}, "agreement": "The slab's 3 methods with dispersion agree on the sign, and span 0.06 eV, or 13% of r²SCAN+rVV10's value. RPBE, without dispersion, has the same sign as r²SCAN+rVV10."}, {"quantity": "segregation energy to the third atomic layer (between the dimer rows)", "definition": "As for the value before, at this site.", "eV": {"r²SCAN+rVV10": -0.04, "HSE06-D3(BJ)": 0.0, "rev-vdW-DF2": -0.05, "RPBE": -0.06}, "agreement": "The slab's 3 methods with dispersion span 0.05 eV. RPBE, without dispersion, has the same sign as r²SCAN+rVV10."}, {"quantity": "segregation energy to the third atomic layer (under a dimer row)", "definition": "As for the value before, at this site.", "eV": {"r²SCAN+rVV10": -0.18, "HSE06-D3(BJ)": -0.31, "rev-vdW-DF2": -0.23, "RPBE": -0.1}, "agreement": "The slab's 3 methods with dispersion agree on the sign, and span 0.13 eV, or 72% of r²SCAN+rVV10's value. RPBE, without dispersion, has the same sign as r²SCAN+rVV10."}, {"quantity": "segregation energy to the fourth atomic layer (between the dimer rows)", "definition": "As for the value before, at this site.", "eV": {"r²SCAN+rVV10": -0.14, "HSE06-D3(BJ)": -0.1, "rev-vdW-DF2": -0.15, "RPBE": -0.15}, "agreement": "The slab's 3 methods with dispersion agree on the sign, and span 0.05 eV, or 36% of r²SCAN+rVV10's value. RPBE, without dispersion, has the same sign as r²SCAN+rVV10."}, {"quantity": "segregation energy to the fourth atomic layer (under a dimer row)", "definition": "As for the value before, at this site.", "eV": {"r²SCAN+rVV10": 0.02, "HSE06-D3(BJ)": -0.01, "rev-vdW-DF2": 0.01, "RPBE": 0.0}, "agreement": "The slab's 3 methods with dispersion lie on both sides of zero, and span 0.03 eV."}, {"quantity": "segregation energy to the sixth atomic layer", "definition": "As for the value before, at this site.", "eV": {"r²SCAN+rVV10": 0.02, "HSE06-D3(BJ)": 0.01, "rev-vdW-DF2": 0.02, "RPBE": 0.02}, "agreement": "The slab's 3 methods with dispersion agree on the sign, and span 0.01 eV."}, {"quantity": "segregation energy to the top atomic layer, with that site's Cl gone to the gas as ½ Cl₂"}], "notes": ["HSE06-D3(BJ)'s values are less sure, since the program warned of the state “Te in the fourth atomic layer (under a dimer row)”, the state “Te in the ninth atomic layer” and the state “Te in the top atomic layer, without that site's Cl” (gap may close)."], "states": {"about": "All of these are r²SCAN+rVV10's, unless a key names another method. An atom's number is its place in the cell, and a bonded neighbour is any atom within about 1.3 times the sum of the covalent radii, which at a saddle can be a mere contact. Bader's charges are left out where their basins were doubtful, and on a slab with covalent bonds between like atoms, where their signs can mislead. Löwdin's are on another scale, and are too positive by the electrons that their orbitals miss, as their mean shows. Atoms' moments are Hirshfeld's. A slab's gap and edges are those of the whole thin slab at its k-points, surface states and underside included, so they aren't the material's own. Those points omit Γ, so they can overstate even the slab's gap, and serve only to compare states. Where a molecule has no bound empty level, its LUMO is a state of its box. The dipole is the whole cell's, and is positive where its positive end is on top.", "each": [{"state": "Te in the top atomic layer", "formula": "Si₂₂₃H₃₂TeCl₁₆", "forms_relaxed_by_dft": 1, "bonded_neighbours_Å": {"Te11": "Si23 2.61, Si27 2.61, Si12 2.62, Cl271 2.87"}, "loewdin_charges_e": {"Te11": 0.41, "mean of all atoms": 0.04}, "gap_eV": {"r²SCAN+rVV10": 1.28, "HSE06-D3(BJ)": 1.71}, "band_edges_from_the_vacuum_eV": {"r²SCAN+rVV10": {"highest_filled": -6.08, "lowest_empty": -4.79}, "HSE06-D3(BJ)": {"highest_filled": -6.39, "lowest_empty": -4.69}}, "dipole_e_Å": -1.22, "positions_Å": "Te11 8.43 7.69 24.83; Si12 11.01 7.69 24.43; Si23 7.81 5.72 23.23; Si27 7.81 9.66 23.23; Cl271 5.57 7.71 25.12"}, {"state": "Te in the second atomic layer", "formula": "Si₂₂₃H₃₂TeCl₁₆", "forms_relaxed_by_dft": 2, "bonded_neighbours_Å": {"Te23": "Si39 2.67, Si11 2.69, Si7 2.70, Si38 2.72"}, "loewdin_charges_e": {"Te23": 0.31, "mean of all atoms": 0.04}, "gap_eV": {"r²SCAN+rVV10": 0.33, "HSE06-D3(BJ)": 0.49}, "band_edges_from_the_vacuum_eV": {"r²SCAN+rVV10": {"highest_filled": -5.02, "lowest_empty": -4.69}, "HSE06-D3(BJ)": {"highest_filled": -5.08, "lowest_empty": -4.59}}, "dipole_e_Å": -1.07, "positions_Å": "Si7 8.66 3.52 24.71; Si11 8.65 8.01 24.71; Te23 7.61 5.76 23.65; Si38 5.59 5.77 21.82; Si39 9.61 5.76 21.88"}, {"state": "Te in the third atomic layer (between the dimer rows)", "formula": "Si₂₂₃H₃₂TeCl₁₆", "forms_relaxed_by_dft": 2, "bonded_neighbours_Å": {"Te38": "Si22 2.65, Si23 2.66, Si54 2.73, Si58 2.74"}, "loewdin_charges_e": {"Te38": 0.31, "mean of all atoms": 0.04}, "gap_eV": {"r²SCAN+rVV10": 0.26, "HSE06-D3(BJ)": 0.38}, "band_edges_from_the_vacuum_eV": {"r²SCAN+rVV10": {"highest_filled": -4.91, "lowest_empty": -4.65}, "HSE06-D3(BJ)": {"highest_filled": -4.92, "lowest_empty": -4.55}}, "dipole_e_Å": -0.99, "positions_Å": "Si22 3.51 5.76 23.49; Si23 8.03 5.76 23.50; Te38 5.77 5.77 22.09; Si54 5.77 3.58 20.47; Si58 5.76 7.97 20.46"}, {"state": "Te in the third atomic layer (under a dimer row)", "formula": "Si₂₂₃H₃₂TeCl₁₆", "forms_relaxed_by_dft": 2, "bonded_neighbours_Å": {"Te39": "Si59 2.58, Si55 2.58, Si24 2.58"}, "loewdin_charges_e": {"Te39": 0.29, "mean of all atoms": 0.04}, "gap_eV": {"r²SCAN+rVV10": 0.69, "HSE06-D3(BJ)": 0.94}, "band_edges_from_the_vacuum_eV": {"r²SCAN+rVV10": {"highest_filled": -5.58, "lowest_empty": -4.89}, "HSE06-D3(BJ)": {"highest_filled": -5.74, "lowest_empty": -4.8}}, "dipole_e_Å": -1.36, "positions_Å": "Si24 11.47 5.77 23.35; Te39 9.39 5.76 21.82; Si55 9.63 3.68 20.33; Si59 9.63 7.85 20.33"}, {"state": "Te in the fourth atomic layer (between the dimer rows)", "formula": "Si₂₂₃H₃₂TeCl₁₆", "forms_relaxed_by_dft": 2, "bonded_neighbours_Å": {"Te58": "Si42 2.70, Si75 2.71, Si74 2.71, Si38 2.71"}, "loewdin_charges_e": {"Te58": 0.28, "mean of all atoms": 0.04}, "gap_eV": {"r²SCAN+rVV10": 0.26, "HSE06-D3(BJ)": 0.37}, "band_edges_from_the_vacuum_eV": {"r²SCAN+rVV10": {"highest_filled": -4.95, "lowest_empty": -4.69}, "HSE06-D3(BJ)": {"highest_filled": -4.96, "lowest_empty": -4.59}}, "dipole_e_Å": -1.03, "positions_Å": "Si38 5.76 5.50 22.30; Si42 5.77 9.86 22.29; Te58 5.77 7.68 20.69; Si74 3.65 7.69 19.00; Si75 7.88 7.69 19.00"}, {"state": "Te in the fourth atomic layer (under a dimer row)", "formula": "Si₂₂₃H₃₂TeCl₁₆", "forms_relaxed_by_dft": 2, "bonded_neighbours_Å": {"Te59": "Si76 2.63, Si75 2.63, Si43 2.67, Si39 2.68"}, "loewdin_charges_e": {"Te59": 0.33, "mean of all atoms": 0.04}, "gap_eV": {"r²SCAN+rVV10": 0.25, "HSE06-D3(BJ)": 0.35}, "band_edges_from_the_vacuum_eV": {"r²SCAN+rVV10": {"highest_filled": -5.01, "lowest_empty": -4.76}, "HSE06-D3(BJ)": {"highest_filled": -5.03, "lowest_empty": -4.68}}, "dipole_e_Å": -1.14, "positions_Å": "Si39 9.61 5.45 22.00; Si43 9.61 9.92 22.00; Te59 9.61 7.69 20.52; Si75 7.42 7.69 19.06; Si76 11.80 7.69 19.06"}, {"state": "Te in the sixth atomic layer", "formula": "Si₂₂₃H₃₂TeCl₁₆", "forms_relaxed_by_dft": 2, "bonded_neighbours_Å": {"Te87": "Si102 2.64, Si71 2.66, Si75 2.67, Si103 2.72"}, "loewdin_charges_e": {"Te87": 0.31, "mean of all atoms": 0.04}, "gap_eV": {"r²SCAN+rVV10": 0.16, "HSE06-D3(BJ)": 0.27}, "band_edges_from_the_vacuum_eV": {"r²SCAN+rVV10": {"highest_filled": -4.92, "lowest_empty": -4.76}, "HSE06-D3(BJ)": {"highest_filled": -4.93, "lowest_empty": -4.66}}, "dipole_e_Å": -1.12, "positions_Å": "Si71 7.62 3.60 19.39; Si75 7.61 7.95 19.41; Te87 7.67 5.78 17.85; Si102 5.53 5.77 16.31; Si103 9.90 5.76 16.29"}, {"state": "Te in the ninth atomic layer", "formula": "Si₂₂₃H₃₂TeCl₁₆", "forms_relaxed_by_dft": 2, "bonded_neighbours_Å": {"Te139": "Si151 2.66, Si122 2.66, Si155 2.66, Si123 2.71"}, "loewdin_charges_e": {"Te139": 0.31, "mean of all atoms": 0.04}, "gap_eV": {"r²SCAN+rVV10": 0.21, "HSE06-D3(BJ)": 0.31}, "band_edges_from_the_vacuum_eV": {"r²SCAN+rVV10": {"highest_filled": -5.01, "lowest_empty": -4.8}, "HSE06-D3(BJ)": {"highest_filled": -5.0, "lowest_empty": -4.69}}, "dipole_e_Å": -1.28, "positions_Å": "Si122 5.52 7.69 15.29; Si123 9.91 7.68 15.38; Te139 7.72 7.69 13.79; Si151 7.69 5.53 12.25; Si155 7.68 9.85 12.24"}, {"state": "Te in the top atomic layer, without that site's Cl", "formula": "Si₂₂₃H₃₂TeCl₁₅", "forms_relaxed_by_dft": 1, "bonded_neighbours_Å": {"Te11": "Si23 2.62, Si27 2.63, Si12 2.68"}, "loewdin_charges_e": {"Te11": 0.24, "mean of all atoms": 0.04}, "moments_muB": {"cell": 0.86}, "gap_eV": {"r²SCAN+rVV10": 0.04, "HSE06-D3(BJ)": 0.12}, "band_edges_from_the_vacuum_eV": {"HSE06-D3(BJ)": {"highest_filled": -4.59, "lowest_empty": -4.47}}, "dipole_e_Å": -0.81, "positions_Å": "Te11 8.28 7.68 24.80; Si12 10.93 7.68 24.45; Si23 7.80 5.67 23.19; Si27 7.79 9.71 23.19"}, {"state": "Cl₂ in the gas", "formula": "Cl₂", "bonded_neighbours_Å": {"Cl1": "Cl2 1.99"}, "loewdin_charges_e": {"Cl1": 0.05, "mean of all atoms": 0.05}, "homo_lumo_gap_eV": {"r²SCAN+rVV10": 3.47, "HSE06-D3(BJ)": 4.75}}]}, "notes_on_the_results": {"doubts": ["As DFT relaxed the state “Te in the top atomic layer”, Si10–Cl271 formed.", "The slab is bonded otherwise in the state “Te in the top atomic layer” than in “Te in the ninth atomic layer” (Si10–Cl271 formed), so the energy between them includes that rebuilding.", "The slab is bonded otherwise in the state “Te in the third atomic layer (under a dimer row)” than in “Te in the ninth atomic layer” (Si23–Te39 parted), so the energy between them includes that rebuilding."]}, "run_times": ["r²SCAN+rVV10 relaxation in our DFT code, with the learned potential PET-MAD choosing the steps, 15 runs (272 atoms): 166 to 1,133 s each on 16 vCPUs (AMD EPYC, Intel Xeon).", "r²SCAN+rVV10 single point in our DFT code, with a search for lower electronic states, 16 runs (271 to 272 atoms): 415 to 1,142 s each on 16 vCPUs (AMD EPYC, Intel Xeon).", "a run of our DFT code that needed more memory (271 atoms): 514 s on 16 vCPUs (AMD EPYC).", "r²SCAN+rVV10 relaxation in our DFT code, with the learned potential PET-MAD choosing the steps (271 atoms): 944 s on 32 vCPUs (Intel Xeon).", "r²SCAN+rVV10 relaxation of a molecule in our DFT code, with the learned potential PET-MAD choosing the steps (2 atoms): 25 s on 8 vCPUs (AMD EPYC).", "r²SCAN+rVV10 single point of a molecule in our DFT code, with a search for lower electronic states (2 atoms): 19 s on 8 vCPUs (AMD EPYC).", "rev-vdW-DF2 single point in our DFT code, with a search for lower electronic states, 9 runs (271 to 272 atoms): 178 to 576 s each on 16 vCPUs (AMD EPYC, AMD EPYC 9755, Intel Xeon).", "RPBE single point in our DFT code, with a search for lower electronic states, 9 runs (271 to 272 atoms): 139 to 708 s each on 16 vCPUs (AMD EPYC, Intel Xeon).", "HSE06-D3(BJ) single point in our DFT code, with a search for lower electronic states, 9 runs (271 to 272 atoms): 42 to 45 s each on one H100.", "ωB97M-V single point in our DFT code, with a search for lower electronic states (272 atoms): 159 s on one H100.", "rev-vdW-DF2 single point of a molecule in our DFT code, with a search for lower electronic states (2 atoms): 15 s on 8 vCPUs (Intel Xeon).", "RPBE single point of a molecule in our DFT code, with a search for lower electronic states (2 atoms): 8 s on 8 vCPUs (Intel Xeon).", "HSE06-D3(BJ) single point of a molecule in our DFT code, with a search for lower electronic states (2 atoms): 13 s on 8 vCPUs (Intel Xeon).", "ωB97M-V single point of a molecule in our DFT code, with a search for lower electronic states (2 atoms): 32 s on 8 vCPUs (Intel Xeon)."]}